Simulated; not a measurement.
{"material": "amorphous SiO₂/largely crystalline HfO₂ with an oxide layer of 50% Be and 50% Ra", "family": "dipole layers between amorphous silica and largely crystalline hafnia", "design": {"dopant": "Ra", "codopant": "Be", "share": 50}, "added_cations_1e14_per_cm2": {"Be": 3.63, "Ra": 3.63}, "method": "Learned potentials made this structure. NEP89 quenched the two films, and PET-MAD relaxed them, and then, with every mass set to 25 u, melted the middle of the stack at 5000 K, held it at 3200 K for 4.5 ps, cooled it to 1400 K in 9 ps and then to 100 K, and relaxed it. r²SCAN at 500 eV (PAW, Γ point, dipole correction) then relaxed it for up to 12 steps, towards 0.12 eV/Å. Atoms tagged 0 stayed where the potentials put them, and those tagged 2 moved as one body. The undoped stacks' and crystalline oxides' values were calculated beforehand in the DFT code, with the same PAW files. A threshold shift is the vacuum step of a blank, which is the same stack with a layer of HfO₂, less this stack's.", "check_against_measurements": "This method missed its check: for six elements, differences between mean shifts were 0.32 V off, where 0.25 was allowed and predicting no change gives 0.44. That supports a large change's direction, and not its size. The other quantities are unchecked. No measured shift was compared for Be. No measured shift was compared for Ra.", "limits": "There is no silicon channel, gate metal or fixed charge, and the layer was put at the interface by hand. The potentials have no explicit long-range electrostatics. PET-MAD's energies favour large dipoles more than r²SCAN's do, so it probably exaggerates differences between layers. The slab's free faces can set its gap. The melt's height is fixed by an assumed volume for each oxide, which the added thickness mostly repeats.", "note": "This is one small glass. Its step scatters from glass to glass by 0.6 to 1.2 V, depending on the layer, so only the mean of many is a prediction. A state's shares are as the DFT code divides it among the atoms, and another division would give other shares.", "zero_of_the_shifts": "The blank only adds HfO₂ to HfO₂, which should shift nothing, yet its vacuum step lies 0.26 ± 0.05 V from that of the stack with no layer, for an unknown cause. So the zero of these shifts is unsure by about that much, and those from the blank were mostly more negative than the measured ones.", "threshold_shift_of_all_cells_V": {"mean": -0.628, "standard_error": 0.077, "cells": 128, "mean_from_the_stack_with_no_layer": -0.363}, "r2SCAN": {"vacuum_step_hafnia_less_silica_eV": -0.981, "slab_gap_eV": 3.846, "highest_filled_state_shares": {"O": 0.96, "Si": 0.0, "Hf": 0.04, "Ra": 0.0, "Be": 0.0}, "lowest_empty_state_shares": {"O": 0.58, "Si": 0.02, "Hf": 0.16, "Ra": 0.21, "Be": 0.04}, "threshold_shift_V": -0.249, "largest_force_left_eV_per_angstrom": 0.102, "dopants": {"Be": {"effective_coordination_number": 3.18, "oxygen_bond_angstrom": 1.574, "share_of_its_oxygens_on_Si": 0.36, "share_of_its_oxygens_on_Hf": 0.73}, "Ra": {"effective_coordination_number": 5.21, "oxygen_bond_angstrom": 2.76, "share_of_its_oxygens_on_Si": 0.24, "share_of_its_oxygens_on_Hf": 0.86}}, "Si_O_Si_bridges": 43, "oxygens_on_one_Si": 10, "O_O_bonds": 0}, "structure_from_the_learned_potentials": {"cell_angstrom": [10.5, 10.5, 29.0], "elements": "O Si O O Si Si O O O O O Si O Si O Si O O Si O O O O Si Si O Si O Si O Si O O O Si Si O O Si O O O Si O Si O Si Si Si O O O Si Si O O O Si O O O O O O O Si O O O O O O O O O Hf Hf O O O O O O O O Hf O O O O O O O Hf O O O O O O Hf Hf O O O O Hf O Hf Hf O O O Hf Hf O O O O Hf O O O Hf O Hf O O O Hf Hf Hf O Hf O Hf O Hf Hf Hf Hf O O Hf O Ra O O O Be Be Be Ra O Ra O O Be Ra O", "tags": "1000001100100110001011011011110010101011100100010011000011100010000010102122111222221221122212122111122111111221111212211121222222222211112211111111111111111111", "positions_angstrom": [[8.51, 9.222, 9.67], [5.124, 1.172, 6.274], [5.323, 3.706, 8.612], [8.865, 1.651, 5.977], [7.66, 2.62, 6.496], [10.136, 1.412, 6.948], [7.085, 4.288, 11.295], [3.633, 0.264, 10.661], [8.237, 4.099, 6.244], [4.528, 6.225, 8.618], [0.478, 8.719, 12.372], [8.641, 9.618, 8.104], [7.549, 8.554, 5.253], [3.457, 0.858, 12.18], [3.243, 2.46, 11.898], [0.167, 6.698, 8.638], [8.772, 8.165, 7.402], [3.753, 8.69, 9.08], [2.864, 9.966, 9.465], [9.89, 0.076, 7.826], [7.016, 5.938, 13.486], [4.624, 0.706, 13.253], [0.75, 8.021, 7.842], [1.104, 8.105, 11.0], [0.682, 10.076, 13.251], [2.434, 0.303, 8.138], [7.488, 8.333, 10.593], [7.872, 6.767, 11.024], [2.345, 3.334, 10.904], [3.235, 4.258, 9.946], [5.025, 7.752, 8.663], [9.002, 6.321, 5.434], [6.273, 1.946, 10.362], [10.246, 2.674, 7.976], [6.871, 5.801, 11.85], [6.013, 2.256, 8.809], [7.45, 2.08, 12.707], [3.163, 4.462, 7.215], [10.16, 2.974, 9.629], [10.099, 4.506, 10.313], [7.211, 9.12, 11.913], [3.552, 1.296, 5.894], [1.809, 5.321, 6.913], [2.386, 7.103, 11.322], [9.44, 5.14, 6.462], [1.423, 5.681, 8.466], [2.34, 0.419, 6.528], [10.467, 4.759, 11.894], [8.935, 7.883, 5.794], [7.305, 10.165, 7.38], [1.517, 9.397, 10.152], [9.597, 3.858, 12.869], [4.047, 4.688, 8.607], [1.264, 8.144, 6.293], [5.156, 1.198, 7.912], [0.493, 4.634, 6.192], [6.169, 8.064, 9.704], [7.46, 2.684, 11.219], [8.873, 2.335, 10.409], [9.471, 5.82, 7.94], [0.996, 1.225, 6.123], [10.416, 8.448, 5.39], [0.298, 6.14, 12.699], [2.024, 6.709, 6.046], [6.22, 2.295, 5.784], [6.49, 9.203, 6.332], [7.465, 2.416, 8.1], [5.609, 8.139, 7.187], [0.028, 7.213, 10.164], [2.268, 9.375, 6.006], [1.145, 2.491, 10.188], [5.518, 10.246, 5.597], [4.513, 5.027, 23.697], [0.676, 5.198, 20.15], [6.998, 10.276, 21.93], [8.472, 3.277, 23.316], [7.01, 6.949, 19.637], [0.372, 0.675, 17.444], [8.573, 5.809, 18.92], [1.748, 3.273, 21.931], [4.515, 8.525, 23.694], [6.995, 3.278, 21.934], [9.72, 3.285, 21.729], [4.516, 1.526, 23.694], [6.24, 7.029, 17.825], [5.883, 5.027, 22.224], [4.473, 10.278, 21.737], [8.371, 8.615, 19.505], [6.643, 3.876, 18.09], [1.748, 6.773, 21.933], [2.073, 1.521, 23.744], [9.768, 1.529, 23.683], [5.776, 9.931, 17.674], [0.634, 5.024, 22.216], [0.984, 0.906, 19.956], [7.327, 8.528, 23.745], [2.072, 5.021, 23.746], [3.278, 6.106, 13.297], [5.852, 8.571, 20.123], [3.455, 10.178, 16.091], [5.194, 3.189, 19.63], [0.637, 8.522, 22.214], [4.469, 6.779, 21.738], [5.837, 5.172, 20.067], [0.008, 8.638, 17.675], [10.301, 2.589, 15.435], [9.154, 2.182, 13.864], [5.084, 4.824, 15.537], [1.539, 9.671, 16.585], [0.638, 1.523, 22.213], [7.328, 1.526, 23.744], [8.468, 0.577, 18.516], [2.892, 9.418, 18.463], [2.852, 0.074, 20.04], [5.224, 5.329, 17.457], [2.073, 8.525, 23.744], [0.627, 9.594, 14.806], [6.997, 6.776, 21.934], [1.75, 10.274, 21.928], [5.111, 6.224, 14.158], [9.256, 3.433, 17.934], [3.713, 6.642, 17.787], [9.766, 5.029, 23.69], [9.222, 1.794, 16.924], [9.768, 8.525, 23.685], [8.474, 6.775, 23.318], [4.468, 3.282, 21.739], [9.72, 6.778, 21.729], [7.326, 5.026, 23.747], [3.218, 3.272, 23.323], [8.474, 10.275, 23.314], [5.885, 1.526, 22.223], [9.724, 10.277, 21.729], [3.22, 10.273, 23.32], [0.661, 8.491, 20.135], [10.088, 9.962, 19.152], [6.18, 1.478, 20.048], [10.394, 6.74, 19.31], [3.22, 6.772, 23.323], [5.886, 8.527, 22.222], [6.831, 10.181, 19.31], [7.886, 1.533, 15.411], [3.644, 1.733, 19.518], [4.369, 8.587, 17.062], [5.272, 6.308, 11.826], [6.709, 9.904, 13.977], [2.069, 0.296, 12.853], [1.619, 4.41, 11.918], [2.241, 7.809, 16.224], [1.893, 5.982, 12.501], [8.141, 4.336, 18.398], [3.775, 6.609, 11.844], [4.794, 1.923, 15.685], [5.144, 7.819, 15.275], [1.423, 3.367, 18.627], [9.937, 0.584, 13.075], [0.93, 6.066, 17.692], [2.251, 6.746, 17.33], [10.271, 6.736, 15.259], [4.051, 3.834, 18.115]]}, "structure_after_r2SCAN": {"cell_angstrom": [10.5, 10.5, 29.0], "elements": "O Si O O Si Si O O O O O Si O Si O Si O O Si O O O O Si Si O Si O Si O Si O O O Si Si O O Si O O O Si O Si O Si Si Si O O O Si Si O O O Si O O O O O O O Si O O O O O O O O O Hf Hf O O O O O O O O Hf O O O O O O O Hf O O O O O O Hf Hf O O O O Hf O Hf Hf O O O Hf Hf O O O O Hf O O O Hf O Hf O O O Hf Hf Hf O Hf O Hf O Hf Hf Hf Hf O O Hf O Ra O O O Be Be Be Ra O Ra O O Be Ra O", "tags": "1000001100100110001011011011110010101011100100010011000011100010000010102122111222221221122212122111122111111221111212211121222222222211112211111111111111111111", "positions_angstrom": [[8.496, 9.208, 9.659], [5.124, 1.172, 6.274], [5.323, 3.706, 8.612], [8.865, 1.651, 5.977], [7.66, 2.62, 6.496], [10.136, 1.412, 6.948], [7.102, 4.182, 11.218], [3.643, 0.264, 10.624], [8.237, 4.099, 6.244], [4.528, 6.225, 8.618], [0.486, 8.661, 12.346], [8.641, 9.618, 8.104], [7.549, 8.554, 5.253], [3.475, 0.834, 12.152], [3.246, 2.432, 11.868], [0.167, 6.698, 8.638], [8.772, 8.165, 7.402], [3.753, 8.69, 9.08], [2.859, 9.956, 9.46], [9.89, 0.076, 7.826], [7.06, 5.849, 13.358], [4.644, 0.682, 13.202], [0.75, 8.021, 7.842], [1.116, 8.068, 10.98], [0.693, 10.046, 13.172], [2.434, 0.303, 8.138], [7.517, 8.246, 10.569], [7.85, 6.631, 10.82], [2.346, 3.3, 10.884], [3.223, 4.247, 9.929], [5.025, 7.752, 8.663], [9.002, 6.321, 5.434], [6.278, 1.87, 10.335], [10.246, 2.674, 7.976], [6.884, 5.704, 11.728], [6.013, 2.256, 8.809], [7.468, 1.983, 12.673], [3.163, 4.462, 7.215], [10.165, 2.941, 9.633], [10.095, 4.468, 10.308], [7.365, 8.868, 11.99], [3.552, 1.296, 5.894], [1.809, 5.321, 6.913], [2.39, 7.054, 11.276], [9.44, 5.14, 6.462], [1.423, 5.681, 8.466], [2.34, 0.419, 6.528], [10.467, 4.718, 11.895], [8.935, 7.883, 5.794], [7.305, 10.165, 7.38], [1.518, 9.371, 10.136], [9.595, 3.814, 12.859], [4.047, 4.688, 8.607], [1.264, 8.144, 6.293], [5.156, 1.198, 7.912], [0.493, 4.634, 6.192], [6.141, 8.11, 9.722], [7.475, 2.588, 11.197], [8.892, 2.259, 10.384], [9.471, 5.82, 7.94], [0.996, 1.225, 6.123], [10.416, 8.448, 5.39], [0.31, 6.098, 12.677], [2.024, 6.709, 6.046], [6.22, 2.295, 5.784], [6.49, 9.203, 6.332], [7.465, 2.416, 8.1], [5.609, 8.139, 7.187], [0.013, 7.2, 10.154], [2.268, 9.375, 6.006], [1.155, 2.454, 10.161], [5.518, 10.246, 5.597], [4.531, 4.786, 23.543], [0.704, 4.988, 20.002], [7.015, 10.034, 21.776], [8.49, 3.035, 23.162], [7.056, 6.718, 19.498], [0.437, 0.509, 17.378], [8.602, 5.579, 18.778], [1.765, 3.032, 21.777], [4.533, 8.284, 23.54], [7.012, 3.036, 21.78], [9.738, 3.043, 21.575], [4.533, 1.284, 23.54], [6.322, 6.786, 17.676], [5.9, 4.786, 22.07], [4.49, 10.037, 21.583], [8.384, 8.384, 19.352], [6.671, 3.65, 17.945], [1.765, 6.531, 21.779], [2.091, 1.28, 23.59], [9.785, 1.287, 23.529], [5.832, 9.72, 17.487], [0.652, 4.782, 22.062], [1.005, 0.691, 19.854], [7.345, 8.286, 23.591], [2.09, 4.779, 23.592], [3.294, 6.002, 13.211], [5.872, 8.335, 19.966], [3.479, 10.059, 15.968], [5.232, 2.956, 19.464], [0.655, 8.281, 22.06], [4.487, 6.537, 21.584], [5.86, 4.945, 19.918], [0.014, 8.477, 17.498], [10.389, 2.371, 15.361], [9.188, 2.106, 13.808], [5.139, 4.694, 15.402], [1.572, 9.554, 16.449], [0.655, 1.281, 22.059], [7.346, 1.284, 23.59], [8.488, 0.327, 18.349], [2.909, 9.223, 18.323], [2.871, -0.145, 19.903], [5.226, 5.146, 17.334], [2.091, 8.283, 23.59], [0.57, 9.568, 14.722], [7.014, 6.534, 21.78], [1.768, 10.032, 21.774], [5.154, 6.094, 14.029], [9.278, 3.201, 17.875], [3.722, 6.47, 17.549], [9.784, 4.787, 23.536], [9.271, 1.6, 16.832], [9.785, 8.283, 23.531], [8.491, 6.533, 23.164], [4.485, 3.04, 21.585], [9.738, 6.536, 21.575], [7.343, 4.784, 23.593], [3.236, 3.031, 23.169], [8.492, 10.033, 23.16], [5.902, 1.284, 22.069], [9.741, 10.035, 21.575], [3.238, 10.031, 23.166], [0.673, 8.242, 19.976], [10.118, 9.744, 19.014], [6.208, 1.234, 19.89], [10.439, 6.492, 19.12], [3.237, 6.531, 23.169], [5.903, 8.285, 22.068], [6.855, 9.938, 19.148], [7.916, 1.432, 15.347], [3.672, 1.499, 19.395], [4.36, 8.441, 16.873], [5.273, 6.17, 11.708], [6.692, 9.849, 13.986], [2.106, 0.216, 12.8], [1.611, 4.356, 11.901], [2.242, 7.692, 16.049], [1.896, 5.936, 12.468], [8.159, 4.114, 18.273], [3.776, 6.503, 11.774], [4.912, 1.841, 15.682], [5.182, 7.702, 15.112], [1.476, 3.127, 18.506], [9.987, 0.576, 12.918], [0.952, 5.875, 17.49], [2.248, 6.586, 17.104], [10.142, 6.815, 15.178], [4.091, 3.605, 17.957]]}, "run_times": ["melt and quench of 2 cells with the learned potential PET-MAD, 64 runs (160 atoms): 2,158 to 6,108 s each on 4 vCPUs (AMD EPYC, Intel Xeon).", "r²SCAN relaxation, 128 runs (160 atoms): 242 to 1,417 s each on 16 vCPUs (AMD EPYC, Intel Xeon).", "HSE06 single point, 4 runs (160 atoms): 644 to 973 s each on 16 vCPUs (AMD EPYC, Intel Xeon)."]}